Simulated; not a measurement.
{"formula": "Ca8MgGa2", "space_group": "Immm", "property": "relaxed structure and formation energy", "method": {"name": "r²SCAN", "program": "dft", "known_error": "On alloys and other crystals with few anions or none in our tests, it missed measured formation enthalpies by 0.05 eV per atom and volumes by 1.5% on average. Its competing phases and elements may have used any of our builds. Put on one zero, their energies agreed within 0.13 meV per atom in nine of ten, but about one magnetic run in fifty ended in another state."}, "notes": ["A learned potential took the relaxation's first steps, and DFT finished it. No distortion of lower symmetry was looked for, except any that an order of spins or orbitals brings, so the crystal may be unstable against one.", "The hull is built from a list of measured and predicted phases of these elements, in the same method. Most of those were relaxed by a learned potential and then loosely by DFT, which in a few left the potential's cell as it was.", "The states at the Fermi level are averaged over about 0.1 eV.", "A label such as Ca1 counts that element's sites, in the structure's order.", "The formation energy is relative to fcc Ca, hcp Mg and α-Ga.", "Our list of phases has no other structure of this formula, so none was compared."], "caution": "Some of these results are doubtful; see the notes after them.", "values": {"formation_energy_eV_per_atom": -0.165, "energy_above_hull_meV_per_atom": 86, "cohesive_energy_eV_per_atom": 2.35, "band_gap_eV": 0.0, "states_at_fermi_level_per_eV_per_atom": 0.49, "unenhanced_sommerfeld_coefficient_mJ_per_K2_per_mol_of_atoms": 1.15, "density_g_per_cm3": 2.26, "volume_Å3_per_atom": 32.42, "magnetic_order": "ferromagnetic", "kind_of_order_is_decided_in_this_method": false, "net_moment_μB_per_formula_unit": 0.6, "dimensions_of_bonding": 3, "is_polar": false, "nearest_neighbours_Å": {"Ca–Ga": 3.22, "Ca–Ca": 3.23, "Ca–Mg": 3.44}, "neighbours": {"Ca1": "7 Ca (1 at 3.23, 2 at 3.61 and 4 at 3.62 Å), 2 Ga at 3.41 Å and 2 Mg at 3.83 Å", "Ca2": "2 Mg at 3.44 Å, 8 Ca (2 at 3.50, 2 at 3.61 and 4 at 3.68 Å) and 2 Ga at 3.59 Å [cuboctahedron]", "Ca3": "3 Ga (2 at 3.22 and 1 at 3.42 Å), 8 Ca at 3.50 to 3.83 Å and 1 Mg at 3.61 Å", "Mg": "12 Ca (4 at 3.44, 4 at 3.61 and 4 at 3.83 Å) [cuboctahedron]", "Ga": "10 Ca at 3.22 to 3.59 Å"}, "lowest_mixture_of_other_formulas": [{"formula": "Ca28Ga11", "space_group": "Imm2", "share_of_atoms": 0.645, "formation_energy_eV_per_atom": -0.362, "structure_is_from": "the Materials Project"}, {"formula": "Ca", "share_of_atoms": 0.219}, {"formula": "CaMg2", "space_group": "P6_3/mmc", "share_of_atoms": 0.136, "formation_energy_eV_per_atom": -0.131, "structure_is_from": "the Materials Project"}], "energy_above_that_mixture_meV_per_atom": 86}, "structure": {"cell": {"a": 5.193, "b": 8.868, "c": 15.487}, "sites": [["Ca", "4g", 0, 0.3177, 0], ["Ca", "4i", 0, 0, 0.1458], ["Ca", "8l", 0, 0.2076, 0.3377], ["Mg", "2b", 0, 0.5, 0.5], ["Ga", "4j", 0.5, 0, 0.3062]], "relaxed_in": "r²SCAN", "before_relaxation": {"source": "a calculated one from the Alexandria database", "space_group": "Immm", "cell": {"a": 5.23, "b": 8.908, "c": 15.343}, "sites": [["Ca", "4g", 0, 0.3178, 0], ["Ca", "4i", 0, 0, 0.1441], ["Ca", "8l", 0, 0.2082, 0.3377], ["Mg", "2b", 0, 0.5, 0.5], ["Ga", "4j", 0.5, 0, 0.3049]]}}, "notes_on_the_results": {"notes": ["The magnetic order is undecided, since the lowest states are too close to rank with confidence. DFT often gives a metal weak moments that the real one lacks, so this one's may not be real."]}, "run_times": {"relaxation_and_ground_state": ["The learned potential PET-MAD, first guess at the structure, which DFT may not use (11 atoms): 15 s on 4 vCPUs (AMD EPYC).", "r²SCAN single point, 6 runs (11 atoms): from 10 s (96 k-points, light settings) to 35 s (96 k-points, spin-polarised, light settings) on 4 vCPUs (AMD EPYC), summing to 2.2 min.", "r²SCAN single point, 5 runs (spin-polarised): from 14 s (22 atoms, 48 k-points, light settings) to 26 s (11 atoms, 96 k-points, light settings) on 16 vCPUs (AMD EPYC), summing to 98 s.", "r²SCAN relaxation (11 atoms, 120 k-points, 6 steps): 13 s on 16 vCPUs (AMD EPYC).", "r²SCAN single point with band energies (11 atoms, 240 k-points, bands at 116 k-points, spin-polarised): 38 s on 16 vCPUs (AMD EPYC).", "Together these used 49 vCPU-minutes."]}}